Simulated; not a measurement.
{"formula": "NbCr3Ga2C2", "space_group": "P3m1", "property": "magnetic ground state among collinear orders", "method": {"name": "r²SCAN", "program": "dft", "known_error": "On metals of V to Ni other than oxides and halides in our tests, it told rightly whether a magnet has a net moment or is an antiferromagnet in 82 of 96, made strong magnets' net moments 14% too large on average, and gave moments to 13 of 22 that have no magnetic order. Its competing phases and elements may have used any of our builds. Put on one zero, their energies agreed within 0.13 meV per atom in nine of ten, but about one magnetic run in fifty ended in another state."}, "notes": ["The moments are spins alone, and a site's is that within a sphere whose radius is about 0.4 of its atom's shortest bond.", "A label such as Cr1 counts that element's sites, in the structure's order.", "Moments that are too large can reverse the polarisation's sign, as they do in iron.", "r²SCAN puts the magnetic metals Cr, Fe and Co too low in energy beside many of their compounds, so one that has been made can seem unstable, most of all where that element is among its competing phases.", "In our tests r²SCAN made most magnetic metals' net moments too large, a few by over half. A weak moment can be several times too large, and even a large one may not be real."], "caution": "Some of these results are doubtful; see the notes after them.", "structure": {"cell": {"a": 3.011, "c": 12.846}, "sites": [["Nb", "1a", 0, 0, 0], ["Cr", "1a", 0, 0, 0.3383], ["Cr", "1b", "1/3", "2/3", 0.4969], ["Cr", "1b", "1/3", "2/3", 0.8203], ["Ga", "1a", 0, 0, 0.6589], ["Ga", "1b", "1/3", "2/3", 0.174], ["C", "1c", "2/3", "1/3", 0.4175], ["C", "1c", "2/3", "1/3", 0.8942]], "relaxed_in": "r²SCAN", "starting_structure": "a calculated one from the Open Quantum Materials Database"}, "values": {"magnetic_order": "ferrimagnetic", "kind_of_order_is_decided_in_this_method": false, "net_moment_μB_per_formula_unit": 1.49, "magnetisation_T": 0.17, "site_moments_μB": {"Nb": -0.09, "Cr1": -2.08, "Cr2": 1.92, "Cr3": 1.73, "Ga1": -0.1, "Ga2": 0.04, "C2": -0.11}, "spin_polarisation_at_fermi_level_percent": -15, "list_of_orders": [{"order": "the ground state's order (spins opposed in all of the Cr1–Cr2 pairs at 2.62 Å, none of the Cr2–Cr3 pairs at 4.16 Å and all of the Cr1–Cr3 pairs at 6.88 Å)", "energy_meV_per_magnetic_atom": -81}, {"order": "spins opposed in all of the Cr1–Cr2 pairs at 2.62 Å, none of the Cr2–Cr3 pairs at 4.16 Å and none of the Cr1–Cr3 pairs at 6.88 Å", "energy_meV_per_magnetic_atom": -80}, {"order": "spins opposed in all of the Cr1–Cr2 pairs at 2.62 Å, all of the Cr2–Cr3 pairs at 4.16 Å and none of the Cr1–Cr3 pairs at 6.88 Å", "energy_meV_per_magnetic_atom": -24}, {"order": "parallel spins (1.3 to 1.8 μB on Cr)", "energy_meV_per_magnetic_atom": 0}]}, "ground_state": {"method": "r²SCAN", "program": "dft", "energy_above_hull_meV_per_atom": 37}, "notes_on_the_results": {"notes": ["By their coarse meshes of k-points, the list's energies can be several meV off.", "The polarisation is averaged over about 0.1 eV, and is negative since it favours the minority spin.", "The magnetic order is undecided, since the lowest states are too close to rank with confidence. One of them has opposed spins and no net moment, and the values are for another. Spins are opposed in all of the Cr1–Cr2 pairs at 2.68 Å and in none of the Cr1–Cr1 pairs at 3.01 Å.", "This is the lowest state found from 22 collinear starts. The list's distances and energies, per Cr, are from rougher runs with fewer k-points, on the structure relaxed from parallel spins. With the two compared states relaxed and with the full k-points, this state lies 81 meV per Cr below parallel spins. The list leaves out further states, from −23 up."]}}